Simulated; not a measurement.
{"material": "amorphous Si₆₆Al₃₄ oxide", "nominal_atomic_percent": {"Al": 12.01, "O": 64.66, "Si": 23.32}, "how_its_cells_were_made": "The learned potential PET-MAD-S 1.6 cooled 6 melts of about 100 atoms (starting temperature 4100 to 4400 K) at 90 to 97 K/ps, with its pressure corrected to DFT's, to 45% of their starting temperature, and then to 300 K in a few ps. VASP, in r²SCAN+rVV10 without spin, then relaxed each glass's atoms and volume at 0 K. Springs kept the hot anions from pairing. So fast a quench leaves more disorder than a real glass has, and the composition may really crystallise or unmix.", "cell": "Number 4 of 6. One cell's values scatter about the glass's.", "atoms_in_the_cell": {"Al": 12, "O": 64, "Si": 23}, "structure": {"method": "A learned potential's quench, last relaxed in r²SCAN+rVV10 by our DFT code.", "cubic_cell_side_angstrom": 11.041, "positions_angstrom": {"Al": [[7.51, 6.13, 10.95], [5.89, 2.25, 7.83], [2.8, 2.59, 6.97], [1.2, 10.31, 9.74], [9.83, 3.79, 6.76], [8.54, 0.86, 7.01], [10.58, 5.4, 8.77], [3.75, 1.7, 3.1], [8.94, 7.82, 4.8], [3.57, 8.66, 10.75], [8.1, 0.32, 1.7], [1.19, 7.79, 4.65]], "O": [[8.17, 4.54, 10.66], [11.0, 4.58, 10.18], [2.81, 8.28, 4.9], [9.51, 0.08, 2.76], [1.04, 7.01, 0.45], [1.92, 3.5, 5.76], [3.74, 1.65, 10.6], [9.06, 4.71, 8.13], [8.76, 0.14, 0.13], [9.7, 4.68, 5.34], [3.42, 3.2, 2.32], [10.69, 8.53, 5.34], [1.81, 10.74, 0.24], [10.85, 7.09, 9.07], [4.51, 3.24, 7.0], [1.06, 7.49, 2.99], [4.46, 10.06, 10.37], [0.4, 4.76, 7.35], [9.61, 2.15, 6.7], [7.07, 6.79, 1.4], [7.89, 6.95, 5.91], [7.13, 6.21, 9.26], [0.63, 1.73, 2.98], [1.39, 2.67, 0.04], [5.04, 0.93, 8.51], [1.98, 8.63, 9.74], [2.89, 5.9, 1.95], [6.79, 10.25, 2.09], [5.84, 5.31, 6.32], [5.25, 7.72, 5.98], [10.64, 10.65, 9.38], [2.83, 8.68, 1.41], [1.08, 9.93, 7.0], [9.32, 10.38, 6.57], [6.75, 3.51, 8.58], [3.49, 4.35, 10.92], [3.83, 9.78, 6.64], [9.34, 2.75, 3.58], [8.23, 0.7, 8.69], [10.23, 3.13, 1.22], [4.71, 1.59, 4.51], [0.95, 10.16, 2.66], [2.18, 6.06, 9.31], [5.12, 9.51, 4.16], [4.17, 7.02, 10.66], [2.59, 1.02, 6.4], [5.31, 4.96, 1.79], [4.61, 5.24, 8.7], [7.02, 0.23, 4.44], [2.63, 10.97, 8.76], [6.88, 2.94, 4.36], [7.42, 1.94, 1.96], [0.26, 4.45, 3.21], [7.75, 4.58, 2.6], [6.16, 6.32, 3.92], [10.11, 2.09, 9.86], [2.51, 3.03, 8.67], [6.77, 1.51, 6.5], [3.09, 5.55, 6.67], [0.17, 0.05, 4.88], [0.93, 6.03, 5.17], [3.32, 0.23, 2.36], [9.75, 6.69, 3.74], [7.78, 8.84, 4.09]], "Si": [[2.22, 10.32, 1.71], [10.68, 3.01, 2.75], [3.65, 5.74, 9.86], [3.77, 4.59, 1.63], [6.27, 1.56, 4.91], [1.95, 7.21, 1.76], [1.62, 4.97, 6.26], [7.84, 3.02, 3.04], [7.71, 4.66, 9.09], [4.08, 0.37, 9.62], [9.39, 0.59, 9.8], [10.98, 0.25, 3.29], [2.55, 10.65, 7.08], [10.87, 3.13, 10.8], [6.66, 9.89, 3.64], [1.16, 7.2, 9.89], [10.55, 5.43, 4.25], [4.53, 4.9, 7.12], [6.38, 6.64, 5.52], [2.72, 2.85, 10.24], [10.77, 10.06, 6.03], [4.26, 8.83, 5.36], [6.6, 5.7, 2.5]]}}, "density": {"method": "The volume that VASP's r²SCAN+rVV10 gave after the learned potential's quench.", "known_error": "It was 4% from the measured density (root mean square) in 45 oxide glasses and dense films.", "g_per_cm3": 2.46}, "thermal_conductivity": {"method": "Calculated by the harmonic theory of Allen and Feldman, in r²SCAN+rVV10 without spin, by our plane-wave PAW DFT code. That relaxed the cell's atoms again at its volume, to 0.003 eV/Å, and found its force constants by perturbation theory, at 500 eV and Γ. They were interpolated to 4×4×4 wavevectors, with the long-ranged forces of the Born charges. A mode's diffusivity sums its couplings to the others by the heat flux, and we gave that sum's delta function a Gaussian's standard deviation of 1.5 meV, which is four spacings of the lower half of the modes. The modes have Bose–Einstein statistics, and the structure is frozen at every temperature. Anharmonicity, the long free paths of sound waves, any electrons' heat and a film's interfaces are left out.", "known_error": "It usually reads low, and it failed its check on films. For about 55 bulk oxide glasses at room temperature, it gave a median 0.8 of the measured value, and 0.65 to 1.1 for eight in ten. About a quarter of those were measured as diffusivities, which we multiplied by our own heat capacities. For 19 oxide and nitride films the median was 0.8 too, but that range was 0.5 to 1.6, and it predicted the changes between one laboratory's films no better than assuming none. In–Zn and In–Ga–Zn oxides read 0.45 to 0.75, and no oxide of Hf or Zr could be checked. Other temperatures are nearly unchecked, and the cold values can be much lower still, as Si₃N₄'s was at 100 K.", "at_300_k_w_per_m_k": 0.913, "along_x_y_and_z_at_300_k_w_per_m_k": [0.842, 0.986, 0.91], "by_temperature_w_per_m_k": {"100 K": 0.435, "150 K": 0.617, "200 K": 0.747, "250 K": 0.842, "300 K": 0.913, "400 K": 1.01, "500 K": 1.07, "600 K": 1.11}}, "dielectric_response": {"method": "Perturbation theory in r²SCAN+rVV10 by our DFT code, on a shifted 2×2×2 mesh, with the ions' part from the harmonic modes at Γ. One soft mode can dominate that part in a cell.", "known_error": "These weren't themselves checked against measurements. In 356 oxide cells both constants were a median 2% above those of a method in VASP, whose static constant erred by about 25% against measured oxides. That one was 1.6 to 1.8 times too high for five of nine films with much La or Zr, and only 0.4 to 0.6 of the four highest measured constants, those of Nb₂O₅, SrTa₂O₆, LaLuO₃ and a bismuth borate.", "electronic_dielectric_constant": 2.34, "static_dielectric_constant": 4.94, "mean_born_charges_e": {"Al": 2.67, "O": -1.63, "Si": 3.15}}, "run_times": ["r²SCAN+rVV10 relaxation, perturbation theory with a field and Allen–Feldman sums in our DFT code (99 atoms): 406 s on 16 vCPUs (AMD EPYC)."]}